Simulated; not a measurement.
{"formula": "Sb(TeO3)Cl", "space_group": "Pnma", "property": "lattice thermal conductivity", "of": {"temperature_K": 300}, "method": {"name": "harmonic phonons by finite displacements in r²SCAN+rVV10", "program": "Our DFT code for the forces and phonopy 4.13 for the interpolation, with our own scripts for the force constants and sums", "known_error": "In our tests of r²SCAN, 11 of 136 crystals with a measured structure had an imaginary mode, and in 7 crystals whose lowest mode was at 20i to 73i cm⁻¹, VASP's lay within 9 cm⁻¹ of it."}, "notes": ["The values leave out spin–orbit coupling.", "The remaining notes are on the crystal's structure and ground state.", "The gap in r²SCAN+rVV10 is typically 20 to 30% too narrow, by our tests."], "caution": "Some of these results are doubtful; see the notes after them.", "values": {"conductivity_W_per_m_K": null}, "structure": {"cell": {"a": 11.17, "b": 5.409, "c": 7.197}, "sites": [["Sb", "4c", 0.2487, 0.25, 0.0773], ["Te", "4c", 0.4297, 0.25, 0.6761], ["Cl", "4c", 0.0787, 0.25, 0.4003], ["O", "4c", 0.2798, 0.25, 0.8003], ["O", "8d", 0.1249, 0.5027, 0.0075]], "relaxed_in": "r²SCAN+rVV10", "starting_structure": "a calculated one from the Materials Project"}, "ground_state": {"method": "r²SCAN+rVV10", "program": "our DFT code", "energy_above_hull_meV_per_atom": 0, "magnetic_order": "none"}, "notes_on_the_results": {"notes": ["No conductivity was calculated, since the Boltzmann equation needs every phonon to be real.", "There are imaginary modes at 4 of the 8 wavevectors that were calculated. The lowest calculated mode is 50i cm⁻¹ at Γ. It has 64% of its kinetic energy on Cl and 24% on O, and moves the atoms mostly along b. Cl moves furthest. So the crystal would distort at 0 K, unless zero-point motion prevents it. Heat can make such a structure stable, which harmonic phonons can't show."]}, "run_times": {"this_property": ["Our DFT code, r²SCAN+rVV10 single point (24 atoms, 32 k-points): 23 s on 4 vCPUs (AMD EPYC).", "Our DFT code, r²SCAN+rVV10 single point, 91 runs: from 7 s (24 atoms, 32 k-points) to 29 s (48 atoms, 16 k-points) on 16 vCPUs, summing to 30 min.", "Our DFT code, r²SCAN DFPT permittivity and Born charges with their ground state (24 atoms, 24 k-points, further k-points of its own for the field's response): 19 s on 16 vCPUs (AMD EPYC).", "phonopy, phonon spectrum and thermal properties from given force constants (24 atoms): 6 s on 4 vCPUs (AMD EPYC).", "phonopy, phonon density of states from given force constants (24 atoms): 3 s on 4 vCPUs (AMD EPYC).", "Together these used 8.1 vCPU-hours."]}}